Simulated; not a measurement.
{"material": "amorphous HfO₂", "defect": "Tl in place of Hf", "method": "These results are calculated by density functional theory, in the hybrid HSE06 unless a key names another functional. The film is modelled by 6 periodic cells, with no surface, which were chosen from 12 for a low energy and a wide gap. First the learned potential PET-MAD-S 1.6 quenched them from the melt at about 70 K/ps, with springs to keep hot anions from pairing. r²SCAN then aged each by keeping whichever of over 100 local disturbances lowered it, and r²SCAN+rVV10 relaxed it to zero stress. Plain r²SCAN then relaxed its atoms once more. Each site is a random Hf atom of a cell. The film only relaxes about the defect, and isn't melted or annealed with it, so an impurity that was there during growth may be bonded otherwise. Our plane-wave PAW DFT code relaxed each charge at fixed volume and spin, first in r²SCAN (500 eV) from distorted starts and from the neighbouring charges' structures, and then in HSE06 (450 eV) from the best of those, at Γ. Spin–orbit coupling and zero-point motion are left out. Charged cells have Kumagai and Oba's correction, and vertical levels that of Gake et al., both in our own code, with the film's dielectric constants from perturbation theory in r²SCAN, at Γ in one to three of its cells.", "known_error": "In our tests, mostly on vacancies, H and main-group guests in oxides and nitrides, a site's thermodynamic level in HSE06 moved by 0.05 eV in VASP at the same structures (root mean square), by 0.2 in a cell four times as large, and by 0.2 with 60% more starts, which moved a mean of six sites by 0.1. Most hardly moved, and a few by 1 eV or more. Those starts moved HSE06's vertical levels by 0.4 eV, and formation energies in both HSE06 and r²SCAN by 0.2, apart from two sites in Si₃N₄. Where we compared them, HSE06's gaps of such cells lay from about 1.5 eV under measured ones (SiO₂ and AlN) to about 1 over (Nb₂O₅), so whether a level near an edge is in a real film's gap isn't settled.", "check_against_measurements": "In HSE06, eleven vertical levels in amorphous oxides were 0.9 eV from measured absorption, photoemission and detrapping energies (root mean square), which misses our bar of 0.6, though an absorption also has the attraction that these leave out. The error in a change was 1.2 eV, against 2.1 for predicting none. HSE06's thermodynamic levels in two silicate glasses failed against redox potentials in melts: under 80% of pairs were in order, and changes were worse than predicting none. A melt compensates each charge and these cells don't, and the errors follow the defect's charge, by about 1 eV for each unit.", "definitions": "A level is the Fermi level at which two relaxed charges are equal in energy, whatever barrier lies between them. A vertical level keeps the atoms of its first charge, and has no attraction between electron and hole. Each method's edges are its own highest filled and lowest empty levels of the same cell with nothing added. They can be tail states, and they and the film's own traps can lie on the miscoordinated atoms that a fast quench leaves. U is the level at which a charge gains an electron less that at which it loses one. It is given only at sites where every carrier is on or beside the defect, and the spin on the Tl changes in both steps with no bond between anions made or broken, so its mean needn't be the difference of the mean levels. A carrier counts as spread if under about half of it lies in a sphere of 15 atoms' volume. So small a cell can't hold a shallow, hydrogen-like state. A state with no unpaired electron is spin-restricted. Each method has its own state of each charge, which is the lowest that it found, except that one with a spread carrier has to be 0.7 eV lower to count, and one with a carrier trapped elsewhere 0.5 eV. Charges that weren't tried can be lower, as the film itself can trap further carriers. A bond is any contact within 0.45 Å of the covalent radii's sum that no third atom bridges at over 80°. Formation energies have the Fermi level at the method's own valence edge, and exchange atoms with hcp Tl and hcp Hf. They leave out what the glass itself gained, where undoing the defect shows a gain. If the Tl held all the change, its formal valence would be the charge plus 4. An atom's spin or share is that in its Voronoi cell.", "charges_tried": ["0", "−1", "−2", "−3"], "site": "1 of 6", "place_angstrom": [10.09, 8.23, 8.78], "bonds_of_the_Hf_that_was_there_in_r2scan": "O at 1.99, O at 2.03, O at 2.05, O at 2.06, O at 2.12, O at 2.20 Å", "the_host_cells_atoms_by_number_of_bonds_in_r2scan": {"Hf": {"6": 14, "7": 14, "8": 8}, "O": {"2": 1, "3": 41, "4": 29, "5": 1}}, "structure_before_relaxing_made_from_the_r2scan_host": {"lattice_angstrom": [[10.566, 0.143, -0.157], [0.142, 10.863, -0.103], [-0.16, -0.101, 11.085]], "positions_angstrom": {"Hf1": [2.83, 9.88, 4.2], "Hf2": [1.1, 7.46, 5.82], "Hf3": [1.39, 3.92, 6.67], "Hf4": [3.85, 0.9, 6.82], "Hf5": [7.63, 8.93, 0.02], "Hf6": [0.51, 0.97, 2.54], "Hf7": [5.43, 5.91, 0.82], "Hf8": [6.88, 2.79, 9.57], "Hf9": [0.2, 3.37, 9.79], "Hf10": [7.76, 5.95, 9.0], "Hf11": [4.7, 8.28, 9.58], "Hf12": [6.27, 1.46, 5.02], "Hf13": [2.4, 4.17, 1.29], "Hf14": [4.3, 10.54, 1.34], "Hf15": [9.91, 8.02, 3.05], "Hf16": [9.15, 10.54, 5.29], "Hf17": [3.37, 2.3, 9.87], "Hf18": [4.66, 7.24, 6.59], "Hf19": [7.89, 0.35, 2.36], "Hf20": [9.37, 0.56, 10.02], "Hf21": [6.86, 10.21, 8.13], "Hf22": [8.76, 3.55, 6.16], "Hf23": [6.33, 8.5, 3.11], "Hf24": [0.06, 4.59, 3.46], "Hf25": [2.98, 2.38, 4.25], "Hf26": [1.3, 10.69, 7.79], "Hf27": [5.25, 2.62, 1.64], "Hf28": [8.43, 3.65, 1.19], "Hf29": [0.07, 6.25, 0.44], "Hf30": [7.87, 7.48, 5.91], "Hf31": [2.57, 5.91, 9.0], "Hf32": [5.49, 4.24, 6.86], "Hf33": [1.37, 9.25, 11.39], "Hf34": [6.95, 5.21, 3.91], "Hf35": [3.57, 5.76, 3.68], "O36": [3.37, 9.23, 10.92], "O37": [9.57, 8.49, 5.09], "O38": [4.22, 0.54, 4.81], "O39": [8.63, 4.25, 3.15], "O40": [2.27, 2.12, 6.36], "O41": [9.65, 5.28, 9.69], "O42": [1.65, 5.54, 2.61], "O43": [7.63, 1.1, 8.89], "O44": [7.4, 4.0, 7.93], "O45": [3.64, 5.94, 1.58], "O46": [0.39, 12.24, 8.94], "O47": [6.81, 3.52, 5.24], "O48": [5.11, 5.43, 5.17], "O49": [10.19, 3.73, 7.6], "O50": [8.99, 2.66, 10.37], "O51": [10.46, 3.65, 5.08], "O52": [4.62, 2.68, 5.79], "O53": [3.1, 7.26, 5.18], "O54": [4.35, 1.15, 11.2], "O55": [5.33, 8.9, 7.7], "O56": [0.48, 11.11, 0.58], "O57": [2.15, -0.59, 2.12], "O58": [1.9, 2.61, -0.04], "O59": [2.14, 3.74, 8.69], "O60": [1.23, 8.68, 4.12], "O61": [7.28, 10.46, 4.15], "O62": [7.04, 4.73, 10.56], "O63": [3.84, 1.41, 2.5], "O64": [6.16, 7.8, 1.01], "O65": [2.97, 0.69, 8.67], "O66": [1.38, 2.88, 2.81], "O67": [6.01, 9.84, 10.01], "O68": [10.43, 4.32, 0.96], "O69": [8.49, 10.78, 0.35], "O70": [8.93, 7.05, 7.67], "O71": [0.64, 8.7, 7.35], "O72": [0.51, 8.13, 1.46], "O73": [8.61, 9.6, 9.19], "O74": [5.5, 6.5, 3.01], "O75": [8.98, 7.48, 10.52], "O76": [10.68, 6.4, 4.44], "O77": [6.57, 1.85, 3.04], "O78": [4.28, 3.85, 0.23], "O79": [2.4, 4.37, 4.91], "O80": [1.57, 5.08, 10.73], "O81": [3.95, 5.31, 7.51], "O82": [3.97, 3.81, 2.96], "O83": [7.83, 7.12, 3.82], "O84": [8.25, 5.44, 5.61], "O85": [5.99, 8.08, 5.23], "O86": [9.84, 10.76, 3.3], "O87": [0.06, 11.17, 6.43], "O88": [6.11, -0.6, 1.78], "O89": [9.62, 6.34, 2.04], "O90": [6.39, 6.3, 7.3], "O91": [4.21, 6.37, 10.19], "O92": [3.28, 7.69, 8.19], "O93": [6.61, 7.43, 9.67], "O94": [6.91, 2.36, 0.45], "O95": [5.85, 0.65, 6.95], "O96": [9.22, 1.97, 2.02], "O97": [1.09, 7.4, 10.07], "O98": [8.2, 1.56, 5.74], "O99": [6.47, 4.42, 1.95], "O100": [8.0, 9.49, 6.66], "O101": [0.52, 9.84, 9.56], "O102": [8.29, 8.94, 2.13], "O103": [1.32, 5.94, 7.26], "O104": [1.69, 0.76, 4.18], "O105": [2.78, 10.13, 6.31], "O106": [4.37, 9.18, 3.05], "O107": [5.03, 2.86, 8.65], "Tl108": [10.09, 8.23, 8.78]}}, "gap_in_hse06_ev": 5.63, "gap_in_r2scan_ev": 4.49, "levels": [{"charges": "0/−1", "above_valence_edge_in_hse06_ev": 1.08, "below_conduction_edge_in_hse06_ev": 4.56, "above_valence_edge_in_r2scan_ev": 0.41, "notes_on_hse06": ["Here a carrier lies mainly on the film's atoms beyond the defect's first neighbours at charge 0, in a trap that the film has anyway or that the defect made."]}, {"charges": "−1/−2", "above_valence_edge_in_hse06_ev": 4.34, "below_conduction_edge_in_hse06_ev": 1.29, "above_valence_edge_in_r2scan_ev": 3.43}, {"charges": "−2/−3", "above_valence_edge_in_hse06_ev": 3.69, "below_conduction_edge_in_hse06_ev": 1.94, "above_valence_edge_in_r2scan_ev": 2.86}, {"charges": "−1/−3", "above_valence_edge_in_hse06_ev": 4.02, "below_conduction_edge_in_hse06_ev": 1.62, "above_valence_edge_in_r2scan_ev": 3.15}], "vertical_levels": [{"from_charge": "−1", "to_charge": "−2", "above_valence_edge_in_hse06_ev": 5.58, "below_conduction_edge_in_hse06_ev": 0.05}, {"from_charge": "−2", "to_charge": "−1", "above_valence_edge_in_hse06_ev": 2.98, "below_conduction_edge_in_hse06_ev": 2.66}, {"from_charge": "−2", "to_charge": "−3", "above_valence_edge_in_hse06_ev": 5.06, "below_conduction_edge_in_hse06_ev": 0.57}, {"from_charge": "−3", "to_charge": "−2", "above_valence_edge_in_hse06_ev": 2.32, "below_conduction_edge_in_hse06_ev": 3.32}], "u_by_charge_in_hse06_ev": {"−2": -0.65}, "states_in_hse06": [{"charge": "0", "unpaired_electrons": 1, "carriers": "some trapped elsewhere in the film", "lowest_of_the_charges_tried_at_fermi_levels": "below 1.08 eV", "formation_energy_in_r2scan_ev": 10.45, "bonds_of_the_added_Tl": "O at 2.05, O at 2.14, O at 2.16, O at 2.21, O at 2.31, O at 2.53 Å", "atoms_with_most_spin": [{"atom": "O46", "spin": 0.76, "from_the_added_atom_angstrom": 4.4, "bonds": "Hf at 2.21, Hf at 2.26, Hf at 2.26 Å"}, {"atom": "O49", "spin": 0.16, "from_the_added_atom_angstrom": 4.8, "bonds": "Hf at 2.08, Hf at 2.14, Hf at 2.14 Å"}], "other_minima": [{"uncorrected_energy_over_this_in_hse06_ev": 0.28, "unpaired_electrons": 1}, {"uncorrected_energy_over_this_in_hse06_ev": 0.36, "unpaired_electrons": 1}], "unpaired_electrons_tried_in_either_method": [1], "starts": {"HSE06": 3, "r²SCAN": 9}, "largest_force_ev_per_angstrom": 0.025, "relaxed_positions_of_atoms_that_moved_over_0.15_angstrom": {"O49": [10.21, 3.53, 7.67], "O71": [0.82, 8.74, 7.22], "O75": [8.8, 7.34, 10.64], "O101": [0.59, 10.0, 9.49]}}, {"charge": "−1", "unpaired_electrons": 0, "lowest_of_the_charges_tried_at_fermi_levels": "above 1.08 eV and below 4.02 eV", "formation_energy_in_r2scan_ev": 10.87, "correction_included_in_hse06_ev": 0.19, "bonds_of_the_added_Tl": "O at 2.05, O at 2.15, O at 2.18, O at 2.22, O at 2.23, O at 2.51 Å", "unpaired_electrons_tried_in_either_method": [0], "starts": {"HSE06": 1, "r²SCAN": 8}, "largest_force_ev_per_angstrom": 0.016, "relaxed_positions_of_atoms_that_moved_over_0.15_angstrom": {"O71": [0.8, 8.79, 7.22], "O75": [8.82, 7.34, 10.62], "Tl108": [10.16, 8.15, 8.66]}}, {"charge": "−2", "unpaired_electrons": 1, "carriers": "on or beside the defect", "formation_energy_in_r2scan_ev": 14.3, "correction_included_in_hse06_ev": 0.55, "bonds_of_the_added_Tl": "O at 2.18, O at 2.22, O at 2.35, O at 2.40, O at 2.40 Å", "atoms_with_most_spin": [{"atom": "Tl108", "spin": 0.39}, {"atom": "O97", "spin": 0.15, "from_the_added_atom_angstrom": 2.4, "bonds": "Hf at 2.11, Hf at 2.24, Hf at 2.28, Tl at 2.40 Å"}, {"atom": "O70", "spin": 0.14, "from_the_added_atom_angstrom": 2.2, "bonds": "Hf at 2.00, Hf at 2.01, Tl at 2.18 Å"}], "unpaired_electrons_tried_in_either_method": [1], "starts": {"HSE06": 1, "r²SCAN": 12}, "largest_force_ev_per_angstrom": 0.032, "relaxed_positions_of_atoms_that_moved_over_0.15_angstrom": {"O70": [8.76, 6.86, 7.57], "O71": [0.81, 8.84, 7.13], "O72": [0.36, 8.22, 1.42], "O75": [8.72, 7.24, 10.74], "O97": [1.43, 7.35, 10.37], "Tl108": [10.27, 8.02, 8.64]}}, {"charge": "−3", "unpaired_electrons": 0, "carriers": "on or beside the defect", "lowest_of_the_charges_tried_at_fermi_levels": "above 4.02 eV", "formation_energy_in_r2scan_ev": 17.16, "correction_included_in_hse06_ev": 1.08, "bonds_of_the_added_Tl": "O at 2.25, O at 2.26, O at 2.46, Hf at 2.97, Hf at 3.12 Å", "unpaired_electrons_tried_in_either_method": [0, 2], "starts": {"HSE06": 1, "r²SCAN": 19}, "largest_force_ev_per_angstrom": 0.021, "relaxed_positions_of_atoms_that_moved_over_0.15_angstrom": {"O36": [3.42, 9.37, 10.89], "O41": [9.55, 5.15, 9.78], "O62": [6.88, 4.69, 10.54], "O70": [8.68, 6.96, 7.63], "O71": [0.75, 8.8, 7.09], "O72": [0.16, 8.36, 1.39], "O73": [8.55, 9.53, 9.32], "O75": [8.65, 7.18, 10.76], "O80": [1.45, 4.96, 10.64], "O90": [6.25, 6.2, 7.37], "O97": [1.68, 7.32, 10.86], "Tl108": [10.53, 7.72, 8.67]}}]}